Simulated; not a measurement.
{"formula": "FeRh2Ir9", "space_group": "P4/mmm", "property": "electric field gradients and quadrupole couplings", "method": {"name": "r²SCAN", "program": "dft", "known_error": "In our tests on 74 crystals, none a known magnet or with a U, 83 quadrupole couplings lay typically 10% from the measured ones, but small ones can be far off, and in four salts with nearly degenerate d orbitals Fe's Mössbauer splittings were mostly 1.6 to 3 times too large."}, "notes": ["Spin–orbit coupling is left out, which can move the gradients at and beside Ir. In our tests it moved some heavy elements' by next to nothing, and Bi's in Bi₂Se₃ by over half.", "The gradients are those of the magnetic state, whose order, uneven filling of the orbitals or slight distortion can give a site a gradient or an asymmetry that the structure's symmetry forbids. An NQR line leaves out the hyperfine field of that order, which would split it.", "The remaining notes are on the crystal's structure and ground state.", "r²SCAN puts the magnetic metals Cr, Fe and Co too low in energy beside many of their compounds, so one that has been made can seem unstable, most of all where that element is among its competing phases.", "r²SCAN can give a metal moments that are too large, or that the real one lacks, and can choose the wrong order."], "caution": "Some of these results are doubtful; see the notes after them.", "structure": {"cell": {"a": 3.824, "c": 11.469}, "sites": [["Fe", "1a", 0, 0, 0], ["Rh", "2g", 0, 0, 0.3337], ["Ir", "1c", 0.5, 0.5, 0], ["Ir", "2e", 0, 0.5, 0.5], ["Ir", "2h", 0.5, 0.5, 0.3326], ["Ir", "4i", 0, 0.5, 0.165]], "relaxed_in": "r²SCAN", "starting_structure": "a calculated one from the Alexandria database"}, "values": {"sites": null}, "ground_state": {"method": "r²SCAN", "program": "dft", "energy_above_hull_meV_per_atom": 22, "magnetic_order": "antiferromagnetic"}, "notes_on_the_results": {"notes": ["The gradients are for atoms at rest. Vzz is the tensor's principal value of largest size, in 10²¹ V/m², and η its asymmetry. C_Q is the size of eQVzz/h, for ¹⁹¹Ir, which has spin 3/2 and Q = +816 mb (Stone, IAEA, INDC(NDS)-0833, 2021). A site's number counts its element's sites in the structure's order. None is given as a value, since a gradient at Ir didn't settle.", "At Ir1, Vzz = −6.44 along c and η = 0.13, so ¹⁹¹Ir has C_Q = 127 MHz and its NQR line at 63.7 MHz.", "The gradient at Ir2 didn't settle, since its Vzz of about −2.13 changes by 0.63 on a coarser mesh of k-points.", "At Ir3, Vzz = −1.57 along c and η = 0.20, so ¹⁹¹Ir has C_Q = 31.0 MHz and its NQR line at 15.6 MHz. A coarser mesh of k-points changes it by 16%.", "At Ir4, Vzz = −4.28 to −3.55 at right angles to c and η = 0.16 to 0.27, so ¹⁹¹Ir has C_Q = 70.1 to 84.5 MHz and its NQR line at 35.5 to 42.4 MHz. A coarser mesh of k-points changes it by 6%.", "By Löwdin's projections, Ir1's d orbitals hold 7.93 electrons, and dxy + dx²−y² − (dxz + dyz)/2 − dz² is +0.10, with z along the axis of Vzz; Ir3's d orbitals hold 7.87 electrons, and dxy + dx²−y² − (dxz + dyz)/2 − dz² is +0.03, with z along the axis of Vzz; Ir4's d orbitals hold 7.90 electrons, and dxy + dx²−y² − (dxz + dyz)/2 − dz² is +0.07, with z along the axis of Vzz. These counts move charge from anions to cations, so they compare only between sites with like neighbours, and to about 0.03 electron. A positive imbalance makes Vzz more positive, but uneven p orbitals, which aren't counted, often outweigh it.", "Vzz at other sites: Fe +0.36 (with η = 0.81, so of unsure sign), Rh +0.44. Vzz at Rh is unsure, since it changes much with the k-points.", "At another element's site that isn't called unsure, a coarser mesh of k-points may change the gradient by up to a quarter, or by 0.04 × 10²¹ V/m² where it is small."]}, "run_times": {"this_property": ["r²SCAN single point with electric field gradients (24 atoms, 528 k-points, spin-polarised, 800 eV cutoff): 11 min on 32 vCPUs (Intel Xeon).", "r²SCAN single point with electric field gradients (24 atoms, 270 k-points, spin-polarised, 800 eV cutoff): 9.1 min on 16 vCPUs (AMD EPYC).", "r²SCAN single point (24 atoms, 270 k-points, spin-polarised): 78 s on 16 vCPUs (AMD EPYC).", "Together these used 8.9 vCPU-hours."]}}